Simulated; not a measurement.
{"formula": "La3Al3Ge2", "space_group": "Cmcm", "property": "Bader charges", "method": {"name": "r²SCAN, with Bader's analysis of the density", "program": "our DFT code", "known_error": "In our tests on over 100 crystals, our DFT code's and VASP's mean charges of an element differed by 0.01 e in the median, and by about 0.3 e at most, in perchlorates, where our DFT code's match a calculation with all the electrons."}, "notes": ["Sites are numbered by element in the order of the structure's list, and are given only where an element's atoms differ by 0.05 e or more.", "A Bader charge is not an oxidation state: in a salt it's usually smaller, and in an alloy it also counts how the atoms share the space.", "Our own script averages the atoms' charges, and gives any maximum of the density on a bond between two like atoms of a non-metal or metalloid to those atoms.", "Electrons between the atoms, as in an electride, count as an atom's unless the density has a maximum there."], "caution": "Some of these results are doubtful; see the notes after them.", "structure": {"cell": {"a": 4.206, "b": 11.803, "c": 16.437}, "sites": [["La", "4c", 0, 0.0551, 0.25], ["La", "8f", 0, 0.3492, 0.0898], ["Al", "4c", 0, 0.7828, 0.25], ["Al", "8f", 0, 0.0648, 0.0595], ["Ge", "8f", 0, 0.3556, 0.6203]], "relaxed_in": "r²SCAN", "starting_structure": "a calculated one from the Alexandria database"}, "values": {"mean_charges_e": {"La": 1.31, "Al": null, "Ge": -2.17}, "charges_of_unlike_sites_e": {"La1": 1.25, "La2": 1.35}, "mean_basin_volumes_Å3": {"La": 25.3, "Al": 20.0, "Ge": 32.3}, "electrons_outside_the_atoms_per_formula_unit": null}, "ground_state": {"method": "r²SCAN", "program": "our DFT code", "energy_above_hull_meV_per_atom": 68, "magnetic_order": "none"}, "notes_on_the_results": {"notes": ["The density has maxima away from the nuclei, whose 0.59 electrons per formula unit belong to no atom.", "Some are so faint that a small change of the density could remove them. Al has +0.33 e with them and about +0.13 without, so its charge is not settled."]}, "run_times": {"this_property": ["Our DFT code, r²SCAN single point with Bader charges (16 atoms, 216 k-points): 31 s on 16 vCPUs (Intel Xeon)."]}}